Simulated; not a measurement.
{"formula": "CaCo2Ga2B", "space_group": "P4/mmm", "property": "orbital make-up of the electronic states", "method": {"name": "r²SCAN, with Löwdin's projections of the states", "program": "our DFT code", "known_error": "In our tests on 61 crystals, our DFT code and VASP agreed within 0.05 eV on a centre and 1 point on a share nine times in ten, but another choice of orbitals often changes a share by 10 to 60% of itself, and typically moves a centre by 0.1 eV, or by 0.3 for an early metal's d and 0.7 for a metal's p."}, "notes": ["Our DFT code projects the states on free atoms' orbitals, made orthogonal by Löwdin's method, and our own script averages over energy, so counts and shares are approximate.", "A shell's centre is the mean energy of the middle 80% of its filled states, over all its element's atoms, and its marks are the means around their 10% and 90% points. Its count includes its share of the bonds, so a formally empty shell has one too.", "Energies are from the Fermi level, and states are counted down to −12 eV, or −17 for Ga 4s, Ga 4p and B 2p. A shell may have gaps between its marks, so its centre is a mean and needn't be a level. Weight in a distant band can pull a mark far out, and the centre too.", "Densities of states are of both spins, and are converged to about 5%, except beside narrow peaks and in dips. Those at the Fermi level are averaged over about 0.1 eV, so beside a steep edge they take in its tail.", "The rest of the states lies in shells that aren't named, such as most elements' outer s, or in no orbital, as between the atoms. Most metals' empty p shells aren't projected on, so their neighbours' counts and shares take in part of that weight.", "The empty d shell of Ca is projected on for the shares, and not for the counts.", "The d shell of Ca is wide enough to take in part of the neighbours' states, so its weight at the Fermi level can be too high.", "The remaining notes are on the crystal's structure and ground state.", "r²SCAN puts the magnetic metals Cr, Fe and Co too low in energy beside many of their compounds, so one that has been made can seem unstable, most of all where that element is among its competing phases.", "r²SCAN can give a metal moments that are too large, or that the real one lacks, and can choose the wrong order."], "structure": {"cell": {"a": 3.917, "c": 5.527}, "sites": [["Ca", "1a", 0, 0, 0], ["Co", "2e", 0, 0.5, 0.5], ["Ga", "2h", 0.5, 0.5, 0.2374], ["B", "1b", 0, 0, 0.5]], "relaxed_in": "r²SCAN", "starting_structure": "a calculated one from the Alexandria database"}, "values": {"filled_shells": {"Co 3d": {"electrons_per_atom": 7.9, "centre_eV": -1.99, "lower_mark_eV": -4.1, "upper_mark_eV": -0.6}, "Ga 4s": {"electrons_per_atom": 1.3, "centre_eV": -6.65, "lower_mark_eV": -9.2, "upper_mark_eV": -3.3}, "Ga 4p": {"electrons_per_atom": 2.5, "centre_eV": -2.91, "lower_mark_eV": -7.4, "upper_mark_eV": -0.6}, "B 2p": {"electrons_per_atom": 2.6, "centre_eV": -3.58, "lower_mark_eV": -6.4, "upper_mark_eV": -1.5}}, "states_at_the_fermi_level_per_eV_per_atom": 0.31, "mean_states_per_eV_per_atom_in_ranges_from_the_fermi_level": {"−1.5 to 0 eV": 0.86, "−0.3 to 0 eV": 0.55, "0 to 0.3 eV": 0.24, "0 to 1.5 eV": 0.39}, "shares_at_the_fermi_level_percent": {"Co 3d": 58, "Ga 4p": 21, "Ca 3d": 8, "B 2p": 7, "Ga 4s": 2, "the rest": 5}, "states_at_the_fermi_level_per_eV_per_atom_of_its_element": {"Ca 3d": 0.15, "Co 3d": 0.53, "Ga 4s": 0.018, "Ga 4p": 0.19, "B 2p": 0.12}}, "ground_state": {"method": "r²SCAN", "program": "our DFT code", "energy_above_hull_meV_per_atom": 57, "magnetic_order": "antiferromagnetic"}, "notes_on_the_results": {"notes": ["Within 1.5 eV of the Fermi level the density of states, per eV and atom and averaged over about 0.1 eV, is highest (1.24) at −1.20 eV. Within 1.5 eV of the Fermi level it is lowest (0.24) at +0.15 eV."]}, "run_times": {"this_property": ["Our DFT code, r²SCAN single point with density of states, 2 runs (12 atoms, 324 k-points, 1,734-point k-mesh for the density of states, spin-polarised): 49 to 50 s each on 16 vCPUs (AMD EPYC).", "Of these, the runs added for the analysis of the shells (methods run: r²SCAN) used 13 vCPU-minutes.", "Of these, the runs added for the analysis of the Fermi level (methods run: r²SCAN) used 13 vCPU-minutes.", "A calculation may also rest on runs that weren't added for it."]}}